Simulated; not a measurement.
{"formula": "RbDyS2", "space_group": "R-3m", "property": "point defect", "of": {"defect": "Tm on Dy's site"}, "method": {"name": "HSE06 supercell at one k-point, with the atoms held where r²SCAN+rVV10 left them after a search in PBEsol, and corrected for its size, with the 4f electrons of Tm held in the core, as many as Tm³⁺ has", "program": "VASP 6.6.1, with our DFT code for the band gap and the permittivities, and pydefect 0.10.1 for the correction", "known_error": "This sort of defect wasn't checked systematically, but donors' levels deeper than 0.1 eV were 0.3 eV from measured ones on average, and anion vacancies' 0.5 eV; any level at which the 4f shell of Tm gains or loses an electron is missing, and so is any charge that needs one; it binds localised holes less deeply than our study in r²SCAN, by up to 2 eV in the widest gaps."}, "notes": ["Charges from +2 to −2 were calculated, in a supercell of 48 atoms whose images lie 11.3 Å apart. There, at one mean-value k-point, away from Γ, VASP relaxed 15 defect structures with PBEsol, and then, with r²SCAN+rVV10, the best at each charge that the defect held. A relaxation stops, often at its first step in the second functional, once it is predicted to gain under 4 meV more in the first or 8 meV in the second, and that gain is counted. One that runs out of steps may have up to 50 meV left. The size correction (after Kumagai and Oba) uses a static permittivity of 7.3 to 13.0 by axis.", "The 4f electrons of Tm are held in the core, so any band edge, level or trapping that they would bring is left out.", "An electron that might trap itself beside it wasn't sought. Only the nearest neighbours are listed, so longer bonds may be left out.", "The remaining notes are on the crystal's structure and ground state.", "Dy is calculated as trivalent, with its 4f electrons held in the core, so their moment and levels are left out. Its PAW file is pslibrary's, regenerated with an added f projector that was set by agreement with VASP.", "The gap in r²SCAN+rVV10 is usually too narrow, but the 4f levels that are left out, above all Pr's and Tb's, can really lie inside a wide gap, and make the real one narrower still."], "caution": "Some of these results are doubtful; see the notes after them.", "values": {"host_band_gap_eV": 3.19, "stable_charges": [0], "transition_levels": []}, "structure": {"cell": {"a": 4.036, "c": 22.828}, "sites": [["Rb", "3a", 0, 0, 0], ["Dy", "3b", 0, 0, 0.5], ["S", "6c", 0, 0, 0.2312]], "relaxed_in": "r²SCAN+rVV10", "starting_structure": "a measured one from the Crystallography Open Database"}, "ground_state": {"method": "r²SCAN+rVV10", "program": "our DFT code", "energy_above_hull_meV_per_atom": 0, "magnetic_order_without_4f_moments": "none"}, "notes_on_the_results": {"notes": ["VASP then ran HSE06 on two of the defect's structures and on the perfect cell, with the atoms held. Those are the states that were stable in r²SCAN or might become so, and the hybrid hasn't tested any other charge. The valence-band top is the perfect cell's highest level, moved by r²SCAN's step from its k-point to the true top, and the gap of 3.2 eV is HSE06's by our DFT code. The 4f electrons of Dy are held in the core, so any band edge, level or trapping that they would bring is left out.", "The defect is neutral at every Fermi level, with no level found in the gap. No positive state was found to be stable in the gap (though the crossing (+1/0) lies only 0.27 eV inside the valence band). No negative state was found to be stable in the gap.", "Counting from the valence-band top, the study from r²SCAN+rVV10's energies, in the same gap, has (+1/0) at 0.01 eV. That study's energy at a charge of +1 isn't plain r²SCAN's, whose self-interaction tends to spread a carrier. The trapped hole's energy is taken from its orbital, as calculated in the same structure without that carrier.", "At a charge of 0, it has 6 S at 2.73 Å, where Dy had 6 S at 2.76 Å.", "HSE06 often makes so wide a gap too narrow, by a few tenths of an eV or, in the widest, by over 2 eV, so levels may lie further from one edge or both than is given, and one just inside the true gap may be missed."]}, "run_times": {"this_property": ["Our DFT code, r²SCAN single point, 2 runs (4 atoms): 5 s (100 k-points) and 6 s (432 k-points) on 4 vCPUs (AMD EPYC).", "Our DFT code, r²SCAN single point with band energies, 3 runs (4 atoms): from 5 s (100 k-points, bands at 8 k-points) to 6 s (196 k-points, bands at 4 k-points) on 4 vCPUs (AMD EPYC), summing to 17 s.", "Our DFT code, HSE06 single point (4 atoms, 100 k-points): 11 s on 16 vCPUs (AMD EPYC).", "Our DFT code, r²SCAN DFPT Γ-point phonons, permittivity and Born charges with their ground state (4 atoms, 100 k-points, 240-point k-mesh for the field's response in a reduced basis, 1,400-point k-mesh for the sum of the electric susceptibility): 2.7 min on 4 vCPUs (AMD EPYC).", "pydefect, finite-size charge corrections, 17 runs: 2 to 4 s each on 4 vCPUs (AMD EPYC), summing to 42 s.", "Its runs, timed or not, include those on the perfect crystal, and the semilocal search for the defect's structures."]}}